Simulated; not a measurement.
{"formula": "CaGeSe2", "space_group": "P2_1/m", "property": "band gap", "method": {"name": "HSE06, without phonons or spin–orbit coupling, but for the values that name the coupling", "program": "dft", "known_error": "In our tests on 150 semiconductors to which it gave 1 to 4 eV, HSE06 missed the measured gap by 0.3 eV on average, and was up to about 1 eV too narrow in ionic ones."}, "notes": ["HSE06's band edges were sought on its k-mesh, at points where the ground state's bands lie at or near their edges, and where its own levels pointed to a narrower gap. So a place that symmetry doesn't fix is usually taken from those bands, and is only rough.", "Coordinates of k are in the reciprocal axes of the conventional cell."], "caution": "The crystal's structure or ground state is in some doubt; see the notes after the results.", "structure": {"cell": {"a": 4.179, "b": 4.041, "c": 12.331, "beta": 108.93}, "sites": [["Ca", "2e", 0.1225, 0.25, 0.3723], ["Ge", "2e", 0.5765, 0.25, 0.8757], ["Se", "2e", -0.1742, 0.25, 0.1209], ["Se", "2e", 0.3766, 0.25, 0.6286]], "relaxed_in": "r²SCAN+rVV10", "starting_structure": "a calculated one from the Open Quantum Materials Database"}, "values": {"band_gap_eV": 1.26, "gap_type": "indirect, but nearly direct", "valence_top_at": "near k = (0.45, 0, −0.71)", "conduction_bottom_at": "near k = (0.45, 0, −0.25)", "least_direct_gap_eV": 1.27, "least_direct_gap_at": "near k = (0.45, 0, −0.25)", "band_gap_with_spin_orbit_eV": 1.25}, "ground_state": {"method": "r²SCAN+rVV10", "program": "dft", "energy_above_hull_meV_per_atom": 66, "band_gap_eV": 0.99, "magnetic_order": "none"}, "notes_on_the_results": {"notes": ["At their nearest, the two edges' k-points lie 0.15 Å⁻¹ apart.", "The gap with spin–orbit coupling is HSE06's, less the 0.01 eV that the coupling takes from the gap in r²SCAN on this structure.", "The remaining notes are on the crystal's structure and ground state.", "The crystal's relaxation moved far from the starting structure.", "The crystal's strongest bonds, judged by their lengths, formed layers before its relaxation, and now form a three-dimensional network.", "Another structure of this formula, one from Alexandria in space group Pm, lies 29 meV per atom below the crystal."]}, "run_times": {"this_property": ["HSE06 single point with band energies (8 atoms, 105 k-points, bands at 7 k-points): 29 s on 16 vCPUs (Intel Xeon).", "r²SCAN single point, 2 runs (8 atoms): 15 s (50 k-points) and 26 s (196 k-points) on 4 vCPUs (Intel Xeon).", "r²SCAN single point with band energies, 6 runs (8 atoms, 50 k-points): from 17 s (bands at 11 k-points) to 42 s (bands at 103 k-points) on 4 vCPUs (Intel Xeon), summing to 2.5 min.", "r²SCAN+SOC single point with band energies (8 atoms, 50 k-points, with a search for the band edges over many further k-points): 19 s on 16 vCPUs (Intel Xeon).", "Together these used 26 vCPU-minutes.", "Of these, the runs added for a study of the band edges with spin–orbit coupling (methods run: r²SCAN, r²SCAN+SOC) used 18 vCPU-minutes.", "A calculation may also rest on runs that weren't added for it."]}}